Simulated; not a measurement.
{"formula": "CdGaBO4", "space_group": "I-4", "property": "effective masses", "method": {"name": "r²SCAN without spin–orbit coupling or phonons, as the bare bands' conductivity masses, averaged over each edge's carriers at 300 K", "program": "The DFT code and BoltzTraP2 26.3.1", "known_error": "In our tests against HSE06 with spin–orbit coupling, r²SCAN's mean masses were 8% off for the electrons of 12 semiconductors and 13% off for the holes of nine, which were mostly too light."}, "notes": ["A carrier's mass is the harmonic mean over directions.", "The distance to the next band is the least at one k-point, among the states within 0.1 eV of the edge.", "Coordinates of k are in the reciprocal axes of the conventional cell.", "The remaining notes are on the crystal's structure and ground state.", "The gap in r²SCAN is typically 20 to 30% too narrow, by our tests."], "values": {"electron_mass_mₑ": 0.37, "electron_density_of_states_mass_mₑ": 0.36, "effective_density_of_conduction_states_at_300_K_per_cm3": 5.4e+18, "conduction_bottom_at": "Γ", "distance_to_the_next_conduction_band_eV": "over 5", "hole_mass_mₑ": 2.7, "hole_masses_by_direction_mₑ": {"in the ab plane": 2.8, "along c": 2.6}, "hole_density_of_states_mass_mₑ": 12, "effective_density_of_valence_states_at_300_K_per_cm3": 1.1e+21, "valence_top_at": "zone-boundary point k = (0.5, 0, 0.5)", "distance_to_the_next_valence_band_eV": 0.19}, "structure": {"cell": {"a": 4.828, "c": 7.043}, "sites": [["Cd", "2a", 0, 0, 0], ["Ga", "2b", 0, 0, 0.5], ["B", "2c", 0, 0.5, 0.25], ["O", "8g", 0.1482, 0.2894, 0.3633]], "relaxed_in": "r²SCAN", "starting_structure": "a calculated one, made by putting other elements into a structure from the Materials Project or the Crystallography Open Database and relaxing it with the learned potential PET-OMat"}, "ground_state": {"method": "r²SCAN", "program": "dft", "energy_above_hull_meV_per_atom": 9, "magnetic_order": "none"}, "notes_on_the_results": {"notes": ["Electrons, whose edge lies at Γ: 0.37 mₑ in all directions. Their density-of-states mass, with all bands and valleys, is 0.36 mₑ. At the edge's own wavevector, the next band lies 5.38 eV higher. Among the states within 0.1 eV of the edge, that vertical distance falls to about 5.27 eV."]}, "run_times": {"this_property": ["r²SCAN single point with band energies, 6 runs (7 atoms, 5×5×5 k-mesh): from 5 s (bands at 1 k-point) to 23 s (bands at 260 k-points) on 4 vCPUs (Intel Xeon), summing to 82 s.", "BoltzTraP2, band interpolation and Boltzmann transport (7 atoms, 3 bands, 606 irreducible k-points): 8 s on 4 vCPUs (AMD EPYC).", "Together these used 6.0 vCPU-minutes."]}}